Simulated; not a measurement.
{"film": "amorphous In–Ga–Zn oxide (In:Ga:Zn = 1:3:6)", "defect": "one added H", "method": "Plane-wave PAW DFT in VASP 6.6.1, with the potentials In_d, Ga_d_GW, Zn, O and H, at 450 eV, in a periodic amorphous cell of about 72 metal atoms, made self-consistent at the one k-point (¼, ¼, ¼). Each run begins with a rough one in PBEsol, which in a charged cell gives a BRMIX warning, as it starts from neutral atoms. Every run is a single point at a structure that r²SCAN relaxed in our DFT code, in a cell that a learned potential had quenched. A defect's structure is a minimum from a search about one site. It needn't be the lowest there, nor its charge the stable one. The cell has one defect for about 100 O, and a uniform background cancels any charge. Its O are matched to the perfect film's by the least movement, which also names any vacant site, and a distance from the defect is from the nearest of that site and its H. r²SCAN and LAK are meta-GGAs, and HSE06 is a screened hybrid. A shift is a core electron's binding energy, as XPS sees it, less its element's mean in the perfect cell. An initial-state shift has no hole, and is that of the depth of r²SCAN's 1s level, for the metals too. A shift with the hole comes from the cost in total energy of taking an electron from one atom's O 1s, In 3d, Ga 2p or Zn 2p shell and out of the cell, while the valence electrons relax, without spin, and the atoms and the other core electrons are held. That cost less the 1s level's depth is set against its mean over eight O, or two atoms of that metal, drawn at random from the perfect cell, and the difference is added to the initial-state shift. A defect's cell is aligned with the perfect one on the levels of the half of the atoms that lie furthest from the defect. The atoms described are any hydroxyl's O, the nearest metal to any H on metal and, where electrons are trapped, the nearby metal or pair of metals whose spheres gain most s electrons in r²SCAN. Beside an H, those must also match the metals that hold the electrons in our DFT code. If that leaves no O or no metal, the most changed one is added, which is that within 4 Å whose 1s level the defect moves most, up or down. In, Ga and Zn count as bonded to O within 2.65, 2.35 and 2.5 Å, and to H within 2.45, 2.2 and 2.25, and H to O within 1.3.", "film's_making": "The film is modelled by 8 cubic, periodic and stoichiometric cells of 154 atoms, with no surface and no hydrogen of their own. A learned potential cooled each from a melt, at 10 K/ps from 1,900 to 700 K, at no pressure. r²SCAN relaxed the cells to zero pressure, though a cube keeps a shear stress of about 1 GPa, and aged them: it put a vacancy (neutral, and +2) or a proton at each O, or a hydride beside each metal atom, relaxed, undid that and relaxed again, and kept any form that was over 0.04 eV lower with no O–O or metal–metal bond. A wider search can still find lower ones. A sputtered or ALD film isn't made so, and its structure may differ.", "known_errors": "An initial-state shift can have the wrong sign beside a defect: in our first 450 or so defects, r²SCAN's hole added 0.4 to 1.0 eV at a hydroxyl, and took 0.3 to 1.0 eV from a metal with trapped electrons, 0.2 ± 0.1 from a hydride's metal and 0.1 ± 0.2 from an O beside a vacancy. Beside a charged defect that was alone, with no free carriers, the shifts would be roughly 0.2 eV higher for each positive charge and lower for each negative one, which can be 100% of them, and that isn't added. The few drawn atoms leave the zero of the shifts with a hole unsure by about 0.04 eV, or 8% of a shift of 0.5 eV. In five defects' cells, a cutoff of 600 eV or four k-points moved r²SCAN's shifts by at most 0.01 eV, or 2% of their mean size. Between gases, such shifts were within about 5% of those of PySCF with all electrons, though each metal had only two or three gases. No larger cell was tried, and no second code has repeated a film.", "lab_check": "Against hydroxyls' measured O 1s shifts in eight crystalline hydroxides and oxyhydroxides, r²SCAN's were 14% (0.16 eV) off on average, mostly too small, which passes our bar of 25%. LAK's and HSE06's were 12% off. In amorphous InGaZnO₄, ZnGa₂O₄ and ZnAl₂O₄, seven separations of O 1s from a metal's line, less the same in that metal's own oxide, were 92% (0.23 eV) off in r²SCAN, which misses that bar, though the sources themselves scatter by 0.1 to 0.3 eV. The shifts of metal–metal bonds in GaSe and InSe had the right sign and were 33% too small, but are too few for a test. No shift at a vacancy or a hydride was checked.", "series": "XPS shifts: added H atoms in amorphous In–Ga–Zn oxide (In:Ga:Zn = 1:3:6)", "cell": {"name": "cell 3, site 112", "atoms_with_no_defect": "In7 Ga21 Zn42 O84", "side_Å": 12.53, "film's_density_g/cm³": 5.44}, "charge": "−1", "hydrogen_is": "H on metal", "atoms_within_4_Å_of_the_defect_or_described_below,_by_their_numbers_in_this_cell,_xyz_in_Å": "H 154: 0.00 0.00 0.00; Ga 11: 0.44 -1.54 -0.04; Zn 66: -0.68 1.21 1.32; O 122: 2.25 0.45 -0.85; Zn 42: -2.42 -0.81 -0.09; O 119: -1.22 -2.27 -0.36; O 77: 1.10 1.44 1.91; O 87: -1.99 -0.15 1.79; Ga 27: 2.44 0.68 0.95; O 93: 0.51 -2.10 1.81; O 112: -2.58 0.71 -1.35; Ga 25: 1.58 1.51 -2.18; O 80: 1.70 -2.39 -1.00; O 109: 0.17 0.69 -3.04; O 121: -1.46 2.79 0.70; Zn 65: -0.76 -1.08 3.01; Zn 54: -1.36 1.75 -2.54; O 106: 3.04 -0.98 1.56; O 79: 0.79 3.06 -1.66; Zn 63: 2.95 -1.28 -1.95; Zn 68: -3.10 2.33 -0.12", "about_this_form": ["This form came from a search for H on metal, which usually isn't the lowest at this charge: in r²SCAN a hydroxyl beside a metal–metal bond is often lower."], "atoms": [{"line": "O 1s of atom 122", "is": "the most changed O within 4 Å", "neighbours_(and_how_many_O_each_metal_has)": "Ga at 1.82 Å (4 O), Ga at 1.83 Å (4 O), Zn at 2.17 Å (5 O)", "from_the_defect_Å": 2.45, "in_the_perfect_film": "Ga at 1.87 Å (4 O), Ga at 1.91 Å (4 O), Ga at 1.91 Å (4 O)", "moved_from_there_Å": 1.04, "initial-state_shift_in_r²SCAN_eV": -0.45, "of_which_the_change_from_the_perfect_film_eV": -1.08, "shift_with_the_hole_eV": {"r²SCAN": -0.34, "LAK": -0.33, "HSE06": -0.35}}, {"line": "Ga 2p of atom 11", "is": "the nearest metal to an H on metal", "neighbours": "O at 1.80, 1.84 and 1.93 Å; H at 1.60 Å; nearest metal Zn at 2.95 Å", "from_the_defect_Å": 1.6, "in_the_perfect_film": "O at 1.80, 1.80, 1.91 and 1.92 Å; nearest metal Ga at 3.01 Å", "moved_from_there_Å": 0.27, "initial-state_shift_in_r²SCAN_eV": -0.06, "of_which_the_change_from_the_perfect_film_eV": -0.05, "shift_with_the_hole_eV": {"r²SCAN": -0.29, "LAK": -0.26, "HSE06": -0.31}}], "other_atoms_within_4_Å": {"columns": "the atom (and its neighbours), its distance from the defect in Å, its initial-state shift in r²SCAN, and the change in that from the perfect film, in eV", "rows": ["Zn 66 (3 O and 1 H, was 3 O) 1.91 0.17 -0.11", "Zn 42 (4 O) 2.55 -0.13 0.09", "O 119 (GaZn2) 2.60 -0.16 -0.08", "O 77 (GaZn2) 2.64 -0.21 -0.12", "O 87 (InZn3) 2.68 -0.06 -0.25", "Ga 27 (4 O) 2.70 -0.37 -0.33", "O 93 (Ga2Zn2) 2.81 0.34 -0.19", "O 112 (GaZn3) 3.00 0.16 0.06", "Ga 25 (4 O) 3.09 -0.56 -0.26", "O 80 (GaZn2) 3.10 -0.47 -0.04", "O 109 (GaZn2) 3.12 -0.40 -0.08", "O 121 (Zn3) 3.23 -0.48 0.01", "Zn 65 (4 O) 3.29 -0.23 -0.10", "Zn 54 (4 O) 3.37 0.21 0.07", "O 106 (Ga2Zn) 3.56 -0.16 -0.15", "O 79 (Ga2Zn) 3.57 -0.31 0.05", "Zn 63 (5 O, was 4 O) 3.76 -0.32 -0.14", "Zn 68 (4 O) 3.88 -0.52 0.14"]}, "initial-state_shifts_in_r²SCAN_of_the_cell's_84_O": {"mean_change_from_the_perfect_film_of_the_11_within_4_Å_eV": -0.17, "greatest_eV": {"here": 1.08, "at_the_same_sites_in_the_perfect_film": 1.12}, "number_over_+0.8_eV": {"here": 1, "at_the_same_sites_in_the_perfect_film": 1}}, "rough_addition_to_the_shifts_beside_the_defect_if_it_were_alone,_with_no_background_or_free_carriers,_as_a_point_charge_in_the_film's_calculated_static_permittivity_eV": -0.23, "mean_seconds_for_one_hole_on_16_vCPUs,_with_the_last_two_starting_from_r²SCAN's_orbitals": {"the start in PBEsol": 172, "r²SCAN": 226, "LAK": 306, "HSE06": 2148}, "run_times": ["r²SCAN ground state, with core levels and field gradients, in VASP, 2 runs (154 to 155 atoms): 355 to 467 s each on 16 vCPUs (AMD EPYC).", "single points with a core hole in r²SCAN, then LAK, then HSE06, in VASP, 2 runs (155 atoms): 2,720 to 2,988 s each on 16 vCPUs (AMD EPYC, Intel Xeon).", "LAK ground state, with core levels and field gradients, in VASP (155 atoms): 568 s on 16 vCPUs (Intel Xeon).", "HSE06 ground state, with core levels and field gradients, in VASP (155 atoms): 2,024 s on 16 vCPUs (Intel Xeon)."]}